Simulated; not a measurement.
{"fragment": "N2H4", "formula": "H4N2", "covered_by": "NH*, 10 in the cell, or 9.4 a nm²", "face": "Rh(211)", "about": "Part of a network of reactions for the thermal atomic layer deposition of Rh on itself. The slab was cut from the crystal at rev-vdW-DF2's lattice (a = 3.811 Å), and is 8.4 Å thick, with its lowest 50% of atoms held. It has (111) terraces three atoms wide, between (100) steps. In rev-vdW-DF2's tests of this slab with Cl, CO and an adatom, a finer k-mesh than the energies' moved an energy of adsorption by up to 0.02 eV (1.3%), a wider cell (where the site was the same) by 0.006 eV (0.4%), and more held layers by 0.03 eV (1.7%), where the percentages are of those energies' mean size. The clean slab has no moment in rev-vdW-DF2, but r²SCAN+rVV10 has a magnetic state that is 2 meV an atom lower, which isn't used.", "method": "Plane-wave PAW DFT in our DFT code. rev-vdW-DF2 made the structures and vibrations, from starts that learned potentials proposed, and r²SCAN+rVV10, optB88-vdW and RPBE are single points on those structures. optB88-vdW is close kin to rev-vdW-DF2, so their agreement shows little. RPBE has no dispersion, so it binds large fragments too weakly, to the slab and to each other. A star marks what is adsorbed. Energies are electronic, with no zero-point energy unless they say so. PET-MAD ran with D3 dispersion. The slab is Rh72, with its lowest 36 atoms held, in a cell of 1.07 nm² by 25 Å, with a dipole correction. Its k-mesh is 2×2 shifted for structures and 3×3 for energies, which are extrapolated from a Gaussian smearing of 0.2 eV. Each energy had a search for lower electronic states. rev-vdW-DF2's also tested for a magnet, and the other methods have spin only where it found one. In a bond or a structure the slab's atoms are marked (s) and the layer's (l), and z is from the slab's highest atom under the layer alone. Atoms count as bonded within 1.22 times the sum of their covalent radii plus 0.1 Å, and hollows of different stacking aren't told apart. Wavenumbers are with the slab held still, so by the reduced mass the stretch of a bond to one of its atoms is too low, by up to about half where that atom is much the lighter. The layer is held still too, so the stretch of a heavy atom's bond to one of its light atoms can be several times too low. The layer's copies are spectators, and whatever the equation names is added to them. Every structure has that same count, which stay whole on the slab but are arranged anew, and its energy is taken against the layer alone, as its own search arranged it, which needn't be the lowest way. What is added can squeeze the spectators into the rest of a small cell, which can cost more than on a wide face at this coverage. Only a metal atom that is added, bare or in a complex, may bond to spectators, and not if one of its ligands is their like. Any other bond to one counts as another species, and so as another step. Whether such a layer would form, or last at a process's temperature, isn't tested here.", "the_layer_alone_in_rev-vdW-DF2": {"copies_by_their_bonds": {"N to 3 Rh": 6, "N to 4 Rh": 2, "N to 2 Rh": 2}}, "known_errors": ["Against 9 binding energies of H, O and small molecules on Ru, Rh and Ir, derived from measurements, the mean absolute error was 0.33 eV (29% of the mean size) in rev-vdW-DF2, 0.49 (43%) in r²SCAN+rVV10, 0.33 (29%) in optB88-vdW and 0.29 (25%) in RPBE. In rev-vdW-DF2, all of them were too strong. RPBE's error is mostly that of NH₃ and two alkanes, which it binds too weakly or not at all. In rev-vdW-DF2, 7 differences between them of over 0.2 eV (0.61 on average) were 25% off, and 100% had the right sign. So rev-vdW-DF2 missed our pass mark (0.2 eV and 25%, with differences under 50% off and 85% right in sign). Trends between faces are barely tested. No measured case had a halogen, a precursor or a large ligand, or was on Mo or a compound.", "That check is of clean faces. Among spectators only two values were checked, water's binding among O on Ru and CO's barrier to burning among O on Rh (with 0.44 of a layer, against the measured 0.5), and the mean absolute error was 0.18 eV (20% of the mean size) in rev-vdW-DF2, 0.33 (37%) in r²SCAN+rVV10, 0.18 (21%) in optB88-vdW and 0.27 (30%) in RPBE. These are too few for a pass.", "A lower arrangement may exist. A fragment that is no step's reactant has seldom had such a start.", "Of 161 random states and tops on covered faces, a search twice as long from another seed found one lower by over 0.1 eV for 29 (18%), by 1.12 eV at most, and only a higher one for 25. It found one for 1 of the 2 that had none.", "In 14 random cases with no spin in the narrower cells, VASP's r²SCAN+rVV10 gave the saddles' heights over their two ends within 0.008 eV of this program's on average (1.0% of their mean size), and 0.04 eV at worst."], "search": "The learned potential PET-MAD relaxed 56 starts, and then 32 changes to the lowest. Some were set aside, as two spectators came within bonding distance (4 starts); it bonded to a spectator (2 starts). Another learned potential relaxed the lowest again. DFT relaxed 5 of the proposed structures.", "reaction": "N2H4(g) → N2H4*", "its_energy_eV": {"covered": {"rev-vdW-DF2": -0.72, "r²SCAN+rVV10": -0.92, "optB88-vdW": -0.77, "RPBE": -0.04, "range": "0.88 eV, 144% of their mean size (0.20 eV without RPBE)", "signs": "agree"}, "clean": {"rev-vdW-DF2": -1.78, "r²SCAN+rVV10": -1.97, "optB88-vdW": -1.76, "RPBE": -0.93}}, "rise_from_the_clean_face_eV": {"rev-vdW-DF2": 1.06, "r²SCAN+rVV10": 1.05, "optB88-vdW": 0.99, "RPBE": 0.9, "range": "0.16 eV, 16% of their mean size (0.07 eV without RPBE)", "signs": "agree"}, "in_rev-vdW-DF2": {"bonded": "N to 1 Rh", "bonded_on_the_clean_face": "N to 1 Rh (×2)", "bonds_to_the_slab_Å": {"N4–Rh(s)": [2.17]}, "own_bonds_Å": {"N1–H2": 1.03, "N1–H3": 1.03, "N1–N4": 1.45, "N4–H5": 1.03, "N4–H6": 1.03}, "bader_charge_e": 0.13, "bader_charges_e": {"N1": -0.67, "H2": 0.37, "H3": 0.33, "N4": -0.65, "H5": 0.35, "H6": 0.4}, "work_function_eV": {"the_layer_alone": 3.76, "with_it": 3.27}, "wavenumbers_cm-1": "50 67 156 195 305 353 638 844 1048 1069 1221 1317 1593 1605 3263 3271 3352 3378", "to_the_nearest_spectators_Å": ["H5–H(l) 2.61", "H6–N(l) 2.79", "N4–N(l) 2.94"], "structure_Å": "N1 0.00 0.00 2.97; H2 -0.67 0.62 2.49; H3 0.37 0.50 3.79; N4 1.06 -0.25 2.02; H5 1.75 0.51 1.98; H6 1.56 -1.11 2.28; Rh(s) 0.31 -0.51 0.00; H(l) 4.10 0.00 0.94; N(l) 3.64 -2.60 1.17; N(l) 0.21 1.55 -0.15"}, "run_times": ["a search for a fragment's layers with the learned potential PET-MAD (120 atoms): 2,578 s on 16 vCPUs (AMD EPYC).", "anneals by molecular dynamics, and relaxations with a learned potential, and not DFT (92 atoms): 80 s on one shared H100.", "relaxations with a learned potential, and not DFT, 2 runs (92 to 98 atoms): 1 to 2 s each on one shared H100.", "rev-vdW-DF2 relaxation of a slab in our DFT code, 9 runs (92 to 98 atoms): 106 to 215 s each on 16 vCPUs (AMD EPYC).", "rev-vdW-DF2 single point on a slab in our DFT code, with a search for lower electronic states, 4 runs (92 to 98 atoms): 44 to 454 s each on 16 vCPUs (AMD EPYC).", "a search for a fragment's poses with the learned potential PET-MAD (78 atoms): 161 s on 16 vCPUs (AMD EPYC).", "a search for a fragment's poses among spectators with the learned potential PET-MAD (98 atoms): 501 s on 16 vCPUs (AMD EPYC).", "r²SCAN+rVV10 single point on a slab in our DFT code, with a search for lower electronic states, 2 runs (92 to 98 atoms): 275 to 300 s each on 16 vCPUs (AMD EPYC).", "optB88-vdW single point on a slab in our DFT code, with a search for lower electronic states, 2 runs (92 to 98 atoms): 88 to 213 s each on 16 vCPUs (AMD EPYC).", "RPBE single point on a slab in our DFT code, with a search for lower electronic states, 2 runs (92 to 98 atoms): 75 to 82 s each on 16 vCPUs (AMD EPYC).", "rev-vdW-DF2 force constants of an adsorbate by finite differences in our DFT code (98 atoms): 556 s on 16 vCPUs (AMD EPYC)."]}